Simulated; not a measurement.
{"formula": "Ca3Cu4Sn4", "space_group": "C2/m", "property": "Mössbauer parameters", "of": {"nucleus": "119Sn"}, "method": {"name": "r²SCAN", "program": "dft", "known_error": "In our tests its isomer shifts missed 27 measured ones by 0.12 mm/s on average, and its splittings were typically a quarter off, and too large for tin(II)."}, "notes": ["The parameters are for atoms at rest. Velocities are for the γ ray of 23.87 keV. The splitting has the sign of eQVzz, for the excited level's tabulated quadrupole moment Q of −132 mb (Stone, IAEA, INDC(NDS)-0833, 2021). A site's number counts its element's sites in the structure's order.", "The isomer shift is against CaSnO₃ or SnO₂, from the density at the nucleus by a straight line that is fitted to the measured shifts of 27 sites. How well it ranks similar crystals hasn't been tested.", "Spin–orbit coupling is left out, which can move the gradients at and beside Sn. In our tests it moved some heavy elements' by next to nothing, and Bi's in Bi₂Se₃ by over half."], "structure": {"cell": {"a": 25.913, "b": 4.262, "c": 4.548, "beta": 96.59}, "sites": [["Ca", "2a", 0, 0, 0], ["Ca", "4i", 0.1529, 0, 0.6375], ["Cu", "4i", 0.2515, 0, 0.3265], ["Cu", "4i", 0.4014, 0, 0.9333], ["Sn", "4i", 0.3017, 0, 0.8517], ["Sn", "4i", 0.4447, 0, 0.4629]], "relaxed_in": "r²SCAN", "starting_structure": "a calculated one from the Alexandria database"}, "values": {"sites": {"Sn1": {"isomer_shift_mm_per_s": 1.81, "quadrupole_splitting_mm_per_s": 0.71, "Vzz_1e21_V_per_m2": -7.97, "asymmetry": 0.69, "Vzz_axis": "towards a neighbouring Cu"}, "Sn2": {"isomer_shift_mm_per_s": 1.9, "quadrupole_splitting_mm_per_s": 1.12, "Vzz_1e21_V_per_m2": -13.5, "asymmetry": 0.16, "Vzz_axis": "along c"}}, "mean_isomer_shift_mm_per_s": 1.85}, "ground_state": {"method": "r²SCAN", "program": "dft", "energy_above_hull_meV_per_atom": 46, "magnetic_order": "none"}, "notes_on_the_results": {"notes": ["By Löwdin's projections, Sn1's valence shell holds 1.50 s and 3.39 p electrons, of which the p orbital along the axis of Vzz holds 1.19 electrons, and the two across it 1.10 each on average; Sn2's valence shell holds 1.45 s and 3.30 p electrons, of which the p orbital along the axis of Vzz holds 1.22 electrons, and the two across it 1.04 each on average. These counts move charge from anions to cations, so they compare only between sites with like neighbours, and to about 0.03 electron. In our tests an imbalance of under 0.2 electron followed the gradient poorly. In a few test crystals an s electron was worth about +3.6 mm/s of shift, and a p electron −0.4.", "The remaining notes are on the crystal's structure and ground state.", "Another structure of this formula, one from Alexandria in space group Immm, lies 7 meV per atom below the crystal."]}, "run_times": {"this_property": ["r²SCAN single point with electric field gradients, 2 runs (11 atoms): 27 s (392 k-points) and 52 s (800 k-points) on 16 vCPUs (Intel Xeon).", "r²SCAN single point (11 atoms, 400 k-points): 39 s on 16 vCPUs (Intel Xeon).", "Together these used 31 vCPU-minutes."]}}